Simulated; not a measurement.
{"formula": "Pt5As", "space_group": "C2/m", "property": "Bader charges", "method": {"name": "r²SCAN, with Bader's analysis of the density", "program": "our DFT code", "known_error": "In our tests on over 100 crystals, our DFT code's and VASP's mean charges of an element differed by 0.01 e in the median, and by about 0.3 e at most, in perchlorates, where our DFT code's match a calculation with all the electrons."}, "notes": ["A Bader charge is not an oxidation state: in a salt it's usually smaller, and in an alloy it also counts how the atoms share the space.", "Our own script averages the atoms' charges, and gives any maximum of the density on a bond between two like atoms of a non-metal or metalloid to those atoms.", "Electrons between the atoms, as in an electride, count as an atom's unless the density has a maximum there.", "The values leave out spin–orbit coupling."], "structure": {"cell": {"a": 5.6, "b": 7.672, "c": 8.723, "beta": 96.65}, "sites": [["Pt", "4g", 0, 0.1841, 0], ["Pt", "4i", 0.2576, 0, 0.5087], ["Pt", "4i", 0.36, 0, 0.855], ["Pt", "8j", 0.0362, 0.2379, 0.6751], ["As", "4i", 0.2236, 0, 0.2114]], "relaxed_in": "r²SCAN", "starting_structure": "a calculated one from the Alexandria database"}, "values": {"mean_charges_e": {"Pt": -0.11, "As": 0.57}, "mean_basin_volumes_Å3": {"Pt": 16.2, "As": 12.1}}, "ground_state": {"method": "r²SCAN", "program": "our DFT code", "energy_above_hull_meV_per_atom": 74, "magnetic_order": "none"}, "run_times": {"this_property": ["Our DFT code, r²SCAN single point with Bader charges (12 atoms, 486 k-points): 53 s on 16 vCPUs (Intel Xeon)."]}}